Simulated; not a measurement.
{"formula": "Sr2Pd3InAs4", "space_group": "P-4m2", "property": "optical response and colour of a metal", "method": {"name": "r²SCAN", "program": "dft", "known_error": "In our tests on 21 metals, its reflectance near 633 nm missed the measured one by 4 percentage points in the median, but by 19 to 28 in copper, TiN and AuAl₂, and in an earlier test by 38 in VN."}, "notes": ["The spectrum is that of independent particles, without local fields or spin–orbit coupling. The free electrons' damping isn't calculated, but taken as 0.1 eV. The transitions between bands are smeared by 0.1 eV, and their lifetimes, which would smooth peaks and dips, are left out.", "A reflectance is a flat surface's at normal incidence, and the colour is that of its mirror reflection in daylight. They and ε are means over polarisations. The film is free-standing and has that mean ε, and the sunlight is AM1.5G. The sphere is far smaller than the wavelength, and a value for a range is a mean over photon energy. The dip is the lowest clear local minimum from 390 to 750 nm, and its place is only rough.", "The lowest plasmon is taken as the first energy at which ε₁ rises through zero with an ε₂ under 2, or under 5 if that zero is sharp. The strongest peak of energy loss can lie far higher. Over 8 eV ε₁ often grazes zero, so the plasmon can be many eV wide, and another zero could have counted. Its energy hasn't been tested against measurement."], "structure": {"cell": {"a": 4.438, "c": 10.754}, "sites": [["Sr", "2g", 0, 0.5, 0.2666], ["Pd", "1a", 0, 0, 0], ["Pd", "2g", 0, 0.5, 0.615], ["In", "1b", 0.5, 0.5, 0], ["As", "1c", 0.5, 0.5, 0.5], ["As", "1d", 0, 0, 0.5], ["As", "2g", 0, 0.5, 0.8487]], "relaxed_in": "r²SCAN", "starting_structure": "a calculated one from the Alexandria database"}, "values": {"unscreened_plasma_energy_of_free_electrons_eV": 3.16, "least_unscreened_plasma_energy_over_polarisations_eV": 2.23, "polarisation_of_plasmon_and_onset": "across c", "lowest_plasmon_eV": 13.41, "interband_onset_eV": null, "reflectance_percent": {"450 nm": 36, "550 nm": 39, "633 nm": 43, "650 nm": 44}, "permittivity_at_633_nm": {"ε1": 0.88, "ε2": 10}, "dip_in_reflectance": {"wavelength_nm": 490, "reflectance_percent": 33}, "interband_ε2": {"0.5 eV": 58, "0.75 eV": 29, "1 eV": 23, "1.25 eV": 18, "1.5 eV": 13, "2 eV": 10, "3 eV": 8.9, "5 eV": 7.8}, "colour_CIELAB": {"L*": 69, "a*": 5, "b*": 5, "C*": 7}, "sunlight_absorbed_by_an_opaque_piece_percent": 49, "daylight_through_a_10_nm_film_percent": 43, "width_of_hyperbolic_range_eV": 0.0, "absorption_of_a_small_sphere_in_water_um2_per_um3": {"400 to 700 nm": 20, "700 to 1350 nm": 8.9}, "mean_interband_ε2_from_800_to_2500_nm": 24}, "ground_state": {"method": "r²SCAN", "program": "dft", "energy_above_hull_meV_per_atom": 74, "magnetic_order": "none"}, "notes_on_the_results": {"notes": ["The free electrons' plasma energy is 3.16 eV (3.5 across c and 2.2 along c). The plasmon is given for light polarised across c, where the crystal conducts best. That polarisation's ε₁ first rises through zero at 2.27 eV, but with an ε₂ of 7.3 that is too damped to count as a plasmon. The lowest zero that is sharp, or has little loss, is the plasmon at 13.41 eV.", "Up to 8 eV, the mean ε₂ of the transitions between bands has a local peak of 11 at 3.8 eV. For light polarised across c, the ε₂ of the transitions between bands is already over 1 at 0.3 eV, the lowest energy that is looked at, so no onset is given. A clear window, in which it stays under 1 just above the plasmon, is looked for only where the plasmon lies under 5 eV.", "At 633 nm, by axis, ε is −1.3 + 9.5i across c and 5.3 + 12i along c. Depending on the polarisation, it reflects 44% across c and 40% along c, a contrast of 4 points.", "Between 0.5 and 5 eV, a small sphere of it in water absorbs with its most prominent peak at 2.28 eV, where its cross-section for each volume is 23 μm² per μm³ and ε is 0.06 + 7.3i for the polarisation that absorbs most. By 5 eV that cross-section has risen further, to 57. The sphere's plasmon needs ε₁ near −3.5 and a small ε₂.", "From 4.40 eV to 5.44 eV, ε₁ is negative for one polarisation and positive for another, and that is the widest of several such stretches. But to count as hyperbolic it has to be larger in size than ε₂ in both, and no such range is 0.05 eV wide. Within that stretch it comes nearest at 5.33 eV, where ε is −0.64 + 7.4i across c and 0.74 + 8.1i along c."]}, "run_times": {"this_property": ["r²SCAN single point with independent-particle optics (10 atoms, 294 k-points, 147-point k-mesh for the optics, 160 bands, k·p interpolation between the k-points): 86 s on 4 vCPUs (AMD EPYC)."]}}